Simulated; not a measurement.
{"formula": "Zr4AuC3", "space_group": "P6_3/mmc", "property": "plasma frequency and Fermi velocity", "method": {"name": "r²SCAN", "program": "The DFT code and BoltzTraP2 26.3.1", "known_error": "In our tests on 28 metals, its plasma frequencies missed the measured ones by 13% in the median and were mostly too high, most of all in the magnets Fe and FeSn, at 1.7 and 2.6 times the measured."}, "notes": ["BoltzTraP2 interpolated the bands from 588 irreducible k-points. The sums over the Fermi surface are at 300 K, without spin–orbit coupling. The plasma frequency is Drude's, unscreened. All electrons are taken to have one mean free path λ, which isn't calculated. Correlations that make electrons heavier are left out.", "These are the figures of the magnetic order that is given, and can change much with that order."], "caution": "The crystal's structure or ground state is in some doubt; see the notes after the results.", "structure": {"cell": {"a": 3.357, "c": 24.67}, "sites": [["Zr", "4e", 0, 0, 0.1604], ["Zr", "4f", "1/3", "2/3", 0.0531], ["Au", "2c", "1/3", "2/3", 0.25], ["C", "2a", 0, 0, 0], ["C", "4f", "1/3", "2/3", 0.6124]], "relaxed_in": "r²SCAN", "starting_structure": "a calculated one from the Open Quantum Materials Database"}, "values": {"plasma_frequency_eV": 3.27, "rms_fermi_velocity_1e5_m_per_s": 3.84, "resistivity_times_mean_free_path_1e-16_ohm_m2": 20.3, "lowest_plasma_frequency_eV": 2.62, "highest_plasma_frequency_eV": 3.55, "resistivity_times_mean_free_path_along_best_axis_1e-16_ohm_m2": 17.8, "resistivity_times_mean_free_path_along_worst_axis_1e-16_ohm_m2": 28.0, "spin_polarisation_of_current_percent": 0}, "ground_state": {"method": "r²SCAN", "program": "dft", "energy_above_hull_meV_per_atom": 10, "magnetic_order": "ferromagnetic", "kind_of_order_is_decided_in_this_method": false}, "notes_on_the_results": {"notes": ["The plasma frequency is 3.55 eV in the ab plane and 2.62 along c, with a root mean square of 3.27.", "The resistivity times λ is 17.8 × 10⁻¹⁶ Ω m² in the ab plane and 28.0 along c, with a harmonic mean of 20.3.", "The mean plasma frequency is 2.31 eV for the majority spin and 2.31 eV for the minority spin, which add in squares. In these sums the two spins have 0.18 and 0.24 states per eV and atom, with root-mean-square velocities of 4.12 and 3.61 × 10⁵ m/s. With one relaxation time, the current's spin polarisation is 0%.", "The remaining notes are on the crystal's structure and ground state.", "DFT often gives a metal weak moments that the real one lacks, so this one's may not be real.", "The moments vanish in a run with spin–orbit coupling, so the magnetic order that is given may exist only without it."]}, "run_times": {"this_property": ["r²SCAN single point with band energies, 7 runs (16 atoms, 450 k-points, spin-polarised): from 25 s (bands at 48 k-points) to 66 s (bands at 320 k-points) on 16 vCPUs (AMD EPYC), summing to 5.7 min.", "BoltzTraP2, band interpolation and Boltzmann transport, 4 runs (16 atoms, 12 bands): from 6 s (48 irreducible k-points) to 9 s (588 irreducible k-points) on 4 vCPUs (AMD EPYC), summing to 28 s.", "Together these used 93 vCPU-minutes."]}}